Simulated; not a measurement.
{"formula": "GaVO3", "space_group": "P6_3/mmc", "property": "band gap", "method": {"name": "HSE06, without phonons or spin–orbit coupling", "program": "dft", "known_error": "In our tests on seven magnetic oxides of Ti or V, HSE06's gap was 0.9 to 2.2 eV wider than the measured one."}, "notes": ["The least direct gap is taken within one spin.", "HSE06's band edges were sought on its k-mesh, at points where the ground state's bands lie at or near their edges, and where its own levels pointed to a narrower gap. So a place that symmetry doesn't fix is usually taken from those bands, and is only rough.", "Excitations within a partly filled d shell can absorb light far below this gap.", "Coordinates of k are in the reciprocal axes of the conventional cell.", "The remaining notes are on the crystal's structure and ground state.", "r²SCAN+U can choose the wrong magnetic order, or give one to a crystal that really has none."], "caution": "The crystal's structure or ground state is in some doubt; see the notes after the results.", "values": {"band_gap_eV": 2.85, "gap_type": "indirect", "valence_top_at": "near k = (0.29, 0.26, 0)", "conduction_bottom_at": "Γ", "least_direct_gap_eV": 2.91, "least_direct_gap_at": "near k = (0.31, 0.31, 0)", "sizes_of_the_largest_moments_within_atomic_spheres_μB": {"V": 1.62}}, "structure": {"cell": {"a": 3.212, "c": 11.615}, "sites": [["Ga", "2c", "1/3", "2/3", 0.25], ["V", "2a", 0, 0, 0], ["O", "2b", 0, 0, 0.25], ["O", "4f", "1/3", "2/3", 0.0805]], "relaxed_in": "r²SCAN+U (U = 1 eV on V)", "starting_structure": "a calculated one from the Alexandria database"}, "ground_state": {"method": "r²SCAN+U", "program": "dft", "energy_above_hull_meV_per_atom": 63, "band_gap_eV": 1.31, "magnetic_order": "ferromagnetic", "kind_of_order_is_decided_in_this_method": false}, "notes_on_the_results": {"notes": ["Both edges belong to the majority spin.", "The remaining notes are on the crystal's structure and ground state.", "The crystal lies 63 meV per atom above another structure of this formula, one from our own calculations in space group C2/c.", "The magnetic order is undecided, since the lowest states are too close to rank with confidence.", "The gap depends on the order: in r²SCAN+U and on the same k-points, another state, with opposed spins and no net moment, has a gap that is 0.09 eV wider."]}, "run_times": {"this_property": ["HSE06 single point with band energies (10 atoms, 98 k-points, bands at 3 k-points, spin-polarised): 55 s on 16 vCPUs (AMD EPYC)."]}}